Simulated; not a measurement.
{"formula": "Hg3Te2I2", "space_group": "C2/c", "property": "effective masses", "method": {"name": "r²SCAN+rVV10 without spin–orbit coupling or phonons, as the bare bands' conductivity masses, averaged over each edge's carriers at 300 K", "program": "The DFT code and BoltzTraP2 26.3.1", "known_error": "In our tests against HSE06 with spin–orbit coupling, r²SCAN's mean masses were 8% off for the electrons of 12 semiconductors and 13% off for the holes of nine, which were mostly too light."}, "notes": ["A carrier's mass is the harmonic mean over directions.", "The distance to the next band is the least at one k-point, among the states within 0.1 eV of the edge.", "Spin–orbit coupling on its heavy atoms can change the masses markedly.", "Coordinates of k are in the reciprocal axes of the conventional cell.", "The remaining notes are on the crystal's structure and ground state.", "The gap in r²SCAN+rVV10 is typically 20 to 30% too narrow, by our tests.", "With spin–orbit coupling a gap in r²SCAN+rVV10 is usually too narrow, so it needn't be nearer the real one than the gap without."], "caution": "The crystal's structure or ground state is in some doubt; see the notes after the results.", "values": {"electron_mass_mₑ": 0.29, "electron_masses_by_direction_mₑ": {"at 2° from [101]": 0.14, "along b": 0.57, "at 3° from [10−1]": 0.78}, "electron_density_of_states_mass_mₑ": 0.51, "effective_density_of_conduction_states_at_300_K_per_cm3": 9.2e+18, "conduction_bottom_at": "near k = (0.05, 0, −0.04)", "distance_to_the_next_conduction_band_eV": 0.01, "hole_mass_mₑ": 2.5, "hole_masses_by_direction_mₑ": {"at 16° from the normal to the ab plane": 1.9, "at 16° from a": 2.8, "along b": 3.0}, "hole_density_of_states_mass_mₑ": 6.5, "effective_density_of_valence_states_at_300_K_per_cm3": 4.2e+20, "valence_top_at": "near k = (0.05, 0, −0.04)", "distance_to_the_next_valence_band_eV": 0.0}, "structure": {"cell": {"a": 14.306, "b": 9.71, "c": 14.455, "beta": 100.12}, "sites": [["Hg", "4c", 0.25, 0.25, 0], ["Hg", "4e", 0, 0.6771, 0.25], ["Hg", "8f", 0.0253, 0.2756, 0.485], ["Hg", "8f", 0.1243, 0.0112, 0.1736], ["Te", "8f", 0.1426, 0.2647, 0.6541], ["Te", "8f", 0.1441, 0.2827, 0.1357], ["I", "8f", 0.1091, 0.0175, 0.3868], ["I", "8f", 0.1303, 0.4801, 0.3839]], "relaxed_in": "r²SCAN+rVV10", "starting_structure": "a measured one from the Crystallography Open Database"}, "ground_state": {"method": "r²SCAN+rVV10", "program": "dft", "energy_above_hull_meV_per_atom": 0, "magnetic_order": "none"}, "notes_on_the_results": {"notes": ["The interpolation failed our checks on a uniform k-mesh of 63 points, so these masses are from one of 180, with any finer points near the band edges.", "The remaining notes are on the crystal's structure and ground state.", "The ground state's band edges weren't searched for again with spin–orbit coupling, so its gap with that may be too wide."]}, "run_times": {"this_property": ["r²SCAN+rVV10 single point with band energies, 14 runs (28 atoms, 15 k-points): from 16 s (bands at 1 k-point) to 9.4 min (bands at 375 k-points) on 16 vCPUs, summing to 50 min.", "BoltzTraP2, band interpolation and Boltzmann transport (28 atoms, 18 bands, 641 irreducible k-points): 24 s on 4 vCPUs (AMD EPYC).", "BoltzTraP2, band interpolation and Boltzmann transport (28 atoms, 18 bands, 1,898 irreducible k-points): 55 s on 32 vCPUs (AMD EPYC).", "Together these used 14 vCPU-hours."]}}